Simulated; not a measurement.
{"formula": "SrMnGe", "space_group": "P4/nmm", "property": "magnetocrystalline anisotropy and orbital moments", "method": {"name": "r²SCAN with spin–orbit coupling, in the projected form, by second variation", "program": "dft", "known_error": "On insulators with first-row d³ or high-spin d⁵ ions in our tests, it missed the measured anisotropy by up to 0.35 meV per magnetic atom. On eight of those in the DFT code, second variation missed by up to 0.13 meV, which was half of that crystal's measured value, and gave the wrong sign for one with a tiny anisotropy. r²SCAN has no unique form for spins that can tilt. On 60 random magnets with small cells, in the DFT code but with older PAW data and coarser k-meshes, the spin–orbit part in its multicollinear form, which we trust less, differed from the projected form's by a median of 21%, and had the other sign for 6. In the projected form, second variation came within 10% of self-consistent runs for 56 of the 58 of those that had both."}, "notes": ["In the calculated order, spins are opposed in all of the Mn–Mn pairs at 3.11 Å and in none at 4.40 Å. The real crystal's pattern can be another.", "The anisotropy is for 0 K, and includes the dipolar energy. We haven't tested the orbital moments against measurements.", "The remaining notes are on the crystal's structure and ground state.", "r²SCAN can choose the wrong magnetic order, or give one to a crystal that really has none."], "caution": "Some of these results are doubtful; see the notes after them.", "values": {"anisotropy_constant_MJ_per_m3": 0.35, "anisotropy_energy_meV_per_magnetic_atom": 0.16, "easy_axis": "c", "direction_is_clear_of_the_known_error": false, "orbital_moments_μB": {"spins along c": {"Mn": 0.013}, "spins along a": {"Mn": 0.01}}}, "structure": {"origin_choice": 2, "cell": {"a": 4.398, "c": 7.476}, "sites": [["Sr", "2c", 0.25, 0.25, 0.3294], ["Mn", "2a", 0.75, 0.25, 0], ["Ge", "2c", 0.25, 0.25, 0.7983]], "relaxed_in": "r²SCAN", "starting_structure": "a calculated one from the Materials Project"}, "ground_state": {"method": "r²SCAN", "program": "dft", "energy_above_hull_meV_per_atom": 0, "magnetic_order": "antiferromagnetic"}, "notes_on_the_results": {"notes": ["Spin–orbit coupling is added to the collinear state by second variation. In r²SCAN the spin moments within atomic spheres are Mn ±4.03 μB. Without spin–orbit coupling, and on a rough k-mesh, the gap is about 0.1 eV.", "The easy axis comes out as c. Spins at right angles to it, along a, cost 0.159 meV per magnetic atom more, so K = 0.353 MJ/m³, to within about 0.005 from the k-points and their smearing. In our tests on insulators semilocal functionals have missed by as much as this K, so which direction is easiest is in some doubt.", "In meV per magnetic atom, the energy along a less that along c is made of +0.098 from spin–orbit coupling in second variation and +0.061 from the dipolar fields between the atoms (without a sample's shape). Half the change in each element's spin–orbit energy is Sr +0.009, Mn +0.058, Ge +0.032. That splits what two elements cause together equally between them, and would add up to the first part if second order were exact.", "Orbital moments are means over a site's atoms, projected on orthogonalised (Löwdin) atomic orbitals, in second variation, and positive where parallel to the atom's spin.", "The dipolar part is summed over the spin density of the run without spin–orbit coupling. It leaves out each atom's field on itself, taking an atom to be all the points that lie nearest to it. With touching spheres as the atoms, it would be +0.062 meV per magnetic atom, in place of +0.061.", "In its projected form, r²SCAN sees the spin density only along the direction that is being tested, so a tilt of the spins away from that direction has no exchange field.", "The finest k-mesh has 400 points, with a smearing of 0.05 eV. The directions are compared by their free energies at that smearing. The PAW data and the cutoff, of 528 eV, are the defaults of the DFT code.", "The remaining notes are on the crystal's structure and ground state.", "Calculated moments can open a gap as narrow as this crystal's in one that is really a metal, as r²SCAN's do in TaSe₂, though a real gap may also be wider."]}, "run_times": {"this_property": ["r²SCAN single point (12 atoms, 50 k-points, spin-polarised): 16 s on 4 vCPUs (Intel Xeon).", "NumPy and SciPy, dipolar sum over the spin density: 7 s on 4 vCPUs (Intel Xeon).", "r²SCAN single point with force-theorem magnetic anisotropy, continued from the converged state, 2 runs (12 atoms, 50 k-points, spin-polarised): 58 s and 2.5 min (400-point k-mesh for the non-self-consistent bands) on 4 vCPUs (Intel Xeon).", "Together these used 16 vCPU-minutes."]}}